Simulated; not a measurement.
{"formula": "Y5Mg", "space_group": "Cm", "property": "electric field gradients and quadrupole couplings", "method": {"name": "r²SCAN", "program": "dft", "known_error": "In our tests on 74 crystals, none a known magnet or with a U, 83 quadrupole couplings lay typically 10% from the measured ones, but small ones can be far off, and in four salts with nearly degenerate d orbitals Fe's Mössbauer splittings were mostly 1.6 to 3 times too large."}, "notes": ["The gradients are for atoms at rest. Vzz is the tensor's principal value of largest size. A coupling is the size of eQVzz/h, for the isotope's tabulated quadrupole moment Q (Stone, IAEA, INDC(NDS)-0833, 2021). A site's number counts its element's sites in the structure's order.", "The gradients are those of the magnetic state, whose order, uneven filling of the orbitals or slight distortion can give a site a gradient or an asymmetry that the structure's symmetry forbids. Where it makes a site's atoms differ, the largest is given. An NQR line leaves out the hyperfine field of that order, which would split it.", "The remaining notes are on the crystal's structure and ground state.", "r²SCAN can give a metal moments that are too large, or that the real one lacks, and can choose the wrong order."], "caution": "The crystal's structure or ground state is in some doubt; see the notes after the results.", "values": {"sites": {"Y1": {"Vzz_1e21_V_per_m2": 1.8, "asymmetry": 0.09}, "Y2": {"Vzz_1e21_V_per_m2": 1.02, "asymmetry": 0.23}, "Y3": {"Vzz_1e21_V_per_m2": 1.69, "asymmetry": 0.03}, "Y4": {"Vzz_1e21_V_per_m2": -1.91, "asymmetry": 0.17}, "Y5": {"Vzz_1e21_V_per_m2": 1.58, "asymmetry": 0.06}, "Mg": {"Vzz_1e21_V_per_m2": 0.78, "asymmetry": 0.55, "Vzz_axis": "along b (towards a neighbouring Mg)", "isotope": "25Mg", "quadrupole_coupling_size_MHz": 3.77, "highest_NQR_line_MHz": 1.07}}}, "structure": {"cell": {"a": 12.936, "b": 3.629, "c": 8.404, "beta": 105.38}, "sites": [["Y", "2a", 0, 0, 0], ["Y", "2a", 0.0343, 0, 0.6105], ["Y", "2a", 0.3138, 0, 0.6843], ["Y", "2a", 0.3672, 0, 0.2589], ["Y", "2a", 0.6523, 0, 0.3436], ["Mg", "2a", 0.7082, 0, 0.9421]], "relaxed_in": "r²SCAN", "starting_structure": "a calculated one from the Alexandria database"}, "ground_state": {"method": "r²SCAN", "program": "dft", "energy_above_hull_meV_per_atom": 46, "magnetic_order": "antiferromagnetic"}, "notes_on_the_results": {"notes": ["At Y1, Y2, Y3, Y4 and Y5, a coarser mesh of k-points may change the gradient by up to a quarter, or by 0.04 × 10²¹ V/m² where it is small.", "The remaining notes are on the crystal's structure and ground state.", "Another structure of this formula, one from Alexandria in space group P4/mmm, lies 12 meV per atom below the crystal."]}, "run_times": {"this_property": ["r²SCAN single point with electric field gradients, 2 runs (12 atoms, spin-polarised): 3.4 min (240 k-points) and 3.7 min (504 k-points) on 16 vCPUs (AMD EPYC)."]}}